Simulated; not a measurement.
{"series": "CCHC* → CHC* + C*, on the clean faces of conductors", "what_changes": "the face", "about": "These values are gathered from the members' own records, and the series may have further members that aren't given here. A pair of members is compared in the methods that have both. The methods disagree on it if two put it in opposite orders, each by more than any stated margin, and it's otherwise too close to tell if one is within that margin. Signs are counted likewise. A percentage is null where the mean size is within the margin. Agreement between methods doesn't show that they're right.", "quantities": [{"quantity": "the reaction's energy, in eV", "methods_and_checks": ["Plane-wave PAW DFT. rev-vdW-DF2 made the structures and vibrations, from starts that learned potentials proposed, and r²SCAN+rVV10, optB88-vdW and RPBE are single points on those structures. optB88-vdW is close kin to rev-vdW-DF2, so their agreement shows little, and RPBE has no dispersion, so it binds large fragments too weakly. A star marks what is adsorbed. Each fragment is alone in its cell on a clean face, where a film that grows is crowded and rough. Energies are electronic, with no zero-point energy unless they say so. Against 9 binding energies of H, O and small molecules on Ru, Rh and Ir, derived from measurements, the mean absolute error was 0.33 eV (29% of the mean size) in rev-vdW-DF2, 0.49 (43%) in r²SCAN+rVV10, 0.33 (29%) in optB88-vdW and 0.29 (25%) in RPBE. In rev-vdW-DF2, all of them were too strong. RPBE's error is mostly that of NH₃ and two alkanes, which it binds too weakly or not at all. In rev-vdW-DF2, 7 differences between them of over 0.2 eV (0.61 on average) were 25% off, and 100% had the right sign. So rev-vdW-DF2 missed our pass mark (0.2 eV and 25%, with differences under 50% off and 85% right in sign). Trends between faces are barely tested. No measured case had a halogen, a precursor or a large ligand, or was on Mo or a compound."], "members": [{"member": "C54-TiSi₂(131)", "note": "C* moves an atom of the slab by 0.88 Å, so it doesn't simply lie on the face as that was cut.", "rev-vdW-DF2": 0.67, "r²SCAN+rVV10": 0.6, "optB88-vdW": 0.59, "RPBE": 0.82}, {"member": "Co(0001)", "rev-vdW-DF2": 0.11, "r²SCAN+rVV10": 0.18, "optB88-vdW": 0.13, "RPBE": 0.26}, {"member": "HfSi(210)", "note": "C* moves an atom of the slab by 0.99 Å, so it doesn't simply lie on the face as that was cut.", "rev-vdW-DF2": 0.87, "r²SCAN+rVV10": 0.92, "optB88-vdW": 0.83, "RPBE": 1.03}, {"member": "Ir(111)", "rev-vdW-DF2": 0.1, "r²SCAN+rVV10": -0.05, "optB88-vdW": 0.11, "RPBE": 0.14}, {"member": "Ir(211)", "rev-vdW-DF2": -0.47, "r²SCAN+rVV10": -0.55, "optB88-vdW": -0.41, "RPBE": -0.46}, {"member": "Ni(111)", "rev-vdW-DF2": 0.23, "r²SCAN+rVV10": 0.21, "optB88-vdW": 0.25, "RPBE": 0.34}, {"member": "Rh(111)", "rev-vdW-DF2": -0.02, "r²SCAN+rVV10": -0.18, "optB88-vdW": 0.04, "RPBE": 0.07}, {"member": "Rh(211)", "rev-vdW-DF2": -0.89, "r²SCAN+rVV10": -1.07, "optB88-vdW": -0.8, "RPBE": -0.83}, {"member": "Ru(0001)", "rev-vdW-DF2": -0.33, "r²SCAN+rVV10": -0.47, "optB88-vdW": -0.3, "RPBE": -0.27}, {"member": "Ru(10-11)", "rev-vdW-DF2": -0.81, "r²SCAN+rVV10": -0.95, "optB88-vdW": -0.78, "RPBE": -0.77}, {"member": "Ru(10-15)", "rev-vdW-DF2": -0.75, "r²SCAN+rVV10": -0.82, "optB88-vdW": -0.65, "RPBE": -0.7}], "agreement": {"margin": 0.05, "all methods but RPBE": {"on_each_member's_sign": {"agree": 9, "disagree": 0, "too_close_to_tell": 2}, "on_each_pair's_order": {"agree": 52, "disagree": 0, "too_close_to_tell": 3}}, "all methods": {"on_each_member's_sign": {"agree": 9, "disagree": 1, "too_close_to_tell": 1}, "on_each_pair's_order": {"agree": 52, "disagree": 0, "too_close_to_tell": 3}}, "r²SCAN+rVV10 against rev-vdW-DF2": {"on_each_member's_sign": {"agree": 9, "disagree": 0, "too_close_to_tell": 2}, "on_each_pair's_order": {"agree": 53, "disagree": 0, "too_close_to_tell": 2}, "mean_difference": -0.0809, "mean_absolute_difference_as_percent_of_the_mean_size": 21.5, "mean_absolute_difference_in_changes_between_members_as_percent_of_their_mean_size": 14.0}, "optB88-vdW against rev-vdW-DF2": {"on_each_member's_sign": {"agree": 10, "disagree": 0, "too_close_to_tell": 1}, "on_each_pair's_order": {"agree": 53, "disagree": 0, "too_close_to_tell": 2}, "mean_difference": 0.0273, "mean_absolute_difference_as_percent_of_the_mean_size": 10.3, "mean_absolute_difference_in_changes_between_members_as_percent_of_their_mean_size": 8.6}, "RPBE against rev-vdW-DF2": {"on_each_member's_sign": {"agree": 10, "disagree": 0, "too_close_to_tell": 1}, "on_each_pair's_order": {"agree": 54, "disagree": 0, "too_close_to_tell": 1}, "mean_difference": 0.0836, "mean_absolute_difference_as_percent_of_the_mean_size": 17.5, "mean_absolute_difference_in_changes_between_members_as_percent_of_their_mean_size": 8.7}}}, {"quantity": "the barrier, as the rise from the reactants to the highest of them, the top and the products, in eV", "methods_and_checks": ["Plane-wave PAW DFT. rev-vdW-DF2 made the structures and vibrations, from starts that learned potentials proposed, and r²SCAN+rVV10, optB88-vdW and RPBE are single points on those structures. optB88-vdW is close kin to rev-vdW-DF2, so their agreement shows little, and RPBE has no dispersion, so it binds large fragments too weakly. A star marks what is adsorbed. Each fragment is alone in its cell on a clean face, where a film that grows is crowded and rough. Energies are electronic, with no zero-point energy unless they say so. Against 15 barriers of small molecules on Ru, Rh, Ir and NiAl, derived from measurements (three are those of functionals that match molecular beams, one of them RPBE), the mean absolute error was 0.41 eV (46% of the mean size) in rev-vdW-DF2, 0.50 (55%) in r²SCAN+rVV10, 0.35 (39%) in optB88-vdW and 0.16 (18%) in RPBE. On average rev-vdW-DF2 put the 7 from the gas 0.56 eV (77%) too low, the 5 splittings on the surface 0.29 eV (31%) too low and the 3 recombinations 0.28 eV (22%) too high. In rev-vdW-DF2, 29 differences between them of over 0.2 eV (0.87 on average) were 58% off, and 86% had the right sign. So rev-vdW-DF2 missed our pass mark (0.2 eV and 25%, with differences under 50% off and 85% right in sign). RPBE met it. Trends between faces are barely tested. No measured case had a halogen, a precursor or a large ligand, or was on Mo or a silicide."], "members": [{"member": "C54-TiSi₂(131)", "note": "C* moves an atom of the slab by 0.88 Å, so it doesn't simply lie on the face as that was cut. ", "rev-vdW-DF2": 1.49, "r²SCAN+rVV10": 1.52, "optB88-vdW": 1.47, "RPBE": 1.59}, {"member": "Co(0001)", "rev-vdW-DF2": 1.08, "r²SCAN+rVV10": 1.13, "optB88-vdW": 1.1, "RPBE": 1.2}, {"member": "HfSi(210)", "note": "C* moves an atom of the slab by 0.99 Å, so it doesn't simply lie on the face as that was cut.", "rev-vdW-DF2": 2.01, "r²SCAN+rVV10": 2.08, "optB88-vdW": 1.97, "RPBE": 2.02}, {"member": "Ir(111)", "rev-vdW-DF2": 1.2, "r²SCAN+rVV10": 1.22, "optB88-vdW": 1.19, "RPBE": 1.25}, {"member": "Ir(211)", "rev-vdW-DF2": 1.23, "r²SCAN+rVV10": 1.31, "optB88-vdW": 1.19, "RPBE": 1.16}, {"member": "Ni(111)", "rev-vdW-DF2": 1.26, "r²SCAN+rVV10": 1.19, "optB88-vdW": 1.28, "RPBE": 1.33}, {"member": "Rh(111)", "rev-vdW-DF2": 1.13, "r²SCAN+rVV10": 1.13, "optB88-vdW": 1.13, "RPBE": 1.18}, {"member": "Rh(211)", "rev-vdW-DF2": 1.06, "r²SCAN+rVV10": 1.0, "optB88-vdW": 1.21, "RPBE": 1.16}, {"member": "Ru(0001)", "rev-vdW-DF2": 0.91, "r²SCAN+rVV10": 0.86, "optB88-vdW": 0.95, "RPBE": 0.96}, {"member": "Ru(10-11)", "rev-vdW-DF2": 0.31, "r²SCAN+rVV10": 0.3, "optB88-vdW": 0.31, "RPBE": 0.32}, {"member": "Ru(10-15)", "rev-vdW-DF2": 0.79, "r²SCAN+rVV10": 0.79, "optB88-vdW": 0.97, "RPBE": 0.87}], "agreement": {"margin": 0.05, "all methods but RPBE": {"on_each_member's_sign": {"agree": 11, "disagree": 0}, "on_each_pair's_order": {"agree": 46, "disagree": 3, "too_close_to_tell": 6}}, "all methods": {"on_each_member's_sign": {"agree": 11, "disagree": 0}, "on_each_pair's_order": {"agree": 43, "disagree": 4, "too_close_to_tell": 8}}, "r²SCAN+rVV10 against rev-vdW-DF2": {"on_each_member's_sign": {"agree": 11, "disagree": 0}, "on_each_pair's_order": {"agree": 50, "disagree": 0, "too_close_to_tell": 5}, "mean_difference": 0.00545, "mean_absolute_difference_as_percent_of_the_mean_size": 3.5, "mean_absolute_difference_in_changes_between_members_as_percent_of_their_mean_size": 13.0}, "optB88-vdW against rev-vdW-DF2": {"on_each_member's_sign": {"agree": 11, "disagree": 0}, "on_each_pair's_order": {"agree": 47, "disagree": 1, "too_close_to_tell": 7}, "mean_difference": 0.0273, "mean_absolute_difference_as_percent_of_the_mean_size": 4.2, "mean_absolute_difference_in_changes_between_members_as_percent_of_their_mean_size": 16.5}, "RPBE against rev-vdW-DF2": {"on_each_member's_sign": {"agree": 11, "disagree": 0}, "on_each_pair's_order": {"agree": 46, "disagree": 0, "too_close_to_tell": 9}, "mean_difference": 0.0518, "mean_absolute_difference_as_percent_of_the_mean_size": 5.7, "mean_absolute_difference_in_changes_between_members_as_percent_of_their_mean_size": 13.0}}}]}